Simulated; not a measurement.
{"formula": "LiBO2", "space_group": "P2_1/c", "property": "relaxed structure and ground state", "method": {"name": "vdW-DF2", "program": "VASP 6.6.1", "in_general": "The crystal is relaxed with density functional theory in VASP, a plane-wave PAW code, using vdW-DF2, a nonlocal van der Waals functional, with spin. DFT starts from a learned potential's guess (PET-MAD or PET-OMat) where that lies near the starting structure, and from the starting structure too where the guess goes far. A few collinear magnetic orders are tried wherever a moment survives, and the relaxation keeps the starting symmetry unless such an order lowers it. All this is at 0 K, for perfectly ordered crystals, without zero-point energy, spin–orbit coupling or a Hubbard U. VASP gives the energies, forces and stresses, and our own optimiser moves the atoms and the cell, with the stress corrected for the finite cutoff."}, "structure": {"cell": {"a": 5.77, "b": 4.427, "c": 6.576, "beta": 111.81}, "sites": [["Li", "4e", 0.0628, 0.2102, 0.1494], ["B", "4e", 0.3737, 0.6791, 0.2235], ["O", "4e", 0.1409, 0.7216, 0.6729], ["O", "4e", 0.4127, 0.1403, 0.737]], "relaxed_in": "vdW-DF2", "starting_structure": "a measured one from the Crystallography Open Database", "before_relaxation": {"space_group": "P2_1/c", "cell": {"a": 5.838, "b": 4.348, "c": 6.449, "beta": 115.12}, "sites": [["Li", "4e", 0.0678, 0.2131, 0.1563], ["B", "4e", 0.3767, 0.6735, 0.228], ["O", "4e", 0.1452, 0.7259, 0.6831], ["O", "4e", 0.4154, 0.145, 0.7408]]}}, "values": {"volume_Å3_per_atom": 9.75, "density_g_per_cm3": 2.12, "formation_energy_eV_per_atom": -2.667, "band_gap_eV": 5.25, "least_direct_gap_eV": 5.25, "magnetic_order": "none"}, "measured": ["Measured at an unlisted temperature: a = 5.838 Å, b = 4.348 Å, c = 6.449 Å and β = 115.12° (Zachariasen, Acta Crystallographica 17, 749, 1964; COD 2310701). The relaxed volume is 5.2% larger. In the measured cell, the relaxed fractional coordinates put every atom within 0.07 Å of its measured place."], "notes_on_the_results": {"notes": ["Relaxed LiBO₂: space group P2_1/c, 16 atoms in the primitive cell, 9.75 Å³ per atom, 2.12 g/cm³", "Neighbours: Li has 5 O (4 at 1.96 to 2.01 and 1 at 2.55 Å). B has 3 O (1 at 1.33, 1 at 1.41 and 1 at 1.43 Å). O1 has 1 B at 1.33 Å and 4 Li (2 at 1.96, 1 at 2.01 and 1 at 2.55 Å). O2 has 2 B at 1.41 and 1.43 Å (133° apart) and 1 Li at 2.00 Å. The shortest Li–Li distance is 2.61 Å and Li–B 2.67 Å.", "Formation energy: −2.667 eV per atom, from bcc Li (space group Im-3m), α-rhombohedral B (space group R-3m) and O₂ molecules.", "Magnetism: no moments survive from a start with parallel spins.", "Band gap (vdW-DF2): 5.25 eV, direct, at Γ."]}, "run_times": {"this_calculation": ["VASP, vdW-DF2 single point, 2 runs (16 atoms): 24 s (36 k-points, spin-polarised, light settings) and 39 s (144 k-points) on 32 vCPUs (AMD EPYC).", "The learned potential PET-OMat, finite-difference Hessian to precondition DFT's relaxation (16 atoms): 10 s on 4 vCPUs (Intel Xeon).", "VASP, vdW-DF2 relaxation (16 atoms, 36 k-points, 8 steps): 2.3 min on 32 vCPUs (AMD EPYC).", "VASP, vdW-DF2 single point with band energies (16 atoms, 64 k-points, bands at 140 k-points): 63 s on 32 vCPUs (AMD EPYC).", "Together these used 2.4 vCPU-hours."]}}